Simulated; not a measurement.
{"subject": "Segregation of O to the coincidence interface of Rh(111) with bcc Ta(110)", "series": ["Guests at the coincidence interface of Rh(111) with bcc Ta(110), in which the guest changes", "O at the interfaces of Rh (fcc), in which the other material or the faces that meet changes"], "method": "Plane-wave PAW r²SCAN in our DFT code, at a cutoff of 540 eV, with no spin–orbit coupling, zero-point energy or entropy. The periodic cell has 124 sites and one guest for every 0.75 nm² of the interface, 8.1 Å from its images. Its size is fixed, and its second interface, whose atoms are held, is 15.5 Å away across the Rh. The learned potential PET-MAD proposed forms at the interface from 72 starts. r²SCAN relaxed 5 of those forms, mostly the likeliest to be lowest. The perfect crystal, in a cell of 108 sites, was searched likewise. The starts had the guest both on sites and in holes, and an atom that it replaces goes to the perfect crystal. A guest beside a vacancy wasn't tried, and a large one may lie lower there. Nor was it tried on the sites of the Ta or inside that, where it may lie lower. Relaxations ran to 0.015 eV/Å, looser than the program's default, on 5 k-points with a Gaussian smearing of 0.25 eV. Each energy is a single point on 32 k-points, at a smearing of 0.15 eV, with a search for lower electronic states, extrapolated to no smearing. In those the program solves a few k-points and interpolates to the rest, which isn't its default, and the search's trials take a coarser mesh. The other cells' meshes are about as dense. The other methods are such single points on r²SCAN's lowest structures, scaled to their own volume of Rh: PBEsol (510 eV, lengths × 0.9943) and RPBE (510 eV, lengths × 1.0142). Neighbours are an element's atoms up to 1.25 times as far as its nearest. A segregation energy is a form's energy less that of the guest's lowest form in the perfect crystal, so a negative one means that the interface binds it. Whether the guest would dissolve or precipitate isn't tested.", "known_errors": "In our tests on 6 cases at interfaces, twice the area moved the lowest segregation energy by 0.04 eV on average (8% of the mean size, and at most 0.11 eV), and the change in the work of separation by 0.07 eV on average (8% of the mean size, and at most 0.18 eV). Harder searches on other potentials found a form over 0.05 eV lower, in the bulk or at the interface, in none of 20 random cases, and on the faces in 4 of 20. None of those tests had a compound wire or SiO2. ", "lab_check": "Too few measurements could be compared to pass or fail our segregation energies at interfaces. Against the only one, a loosely measured enthalpy at Al's interface with Al₂O₃, r²SCAN bound the guest too weakly, by 57% of the measured size.", "clean_interface": {"method": "r²SCAN", "surface_cells_of_wire_and_partner": [6, 5], "angle_between_their_shortest_lattice_vectors_deg": 19.5, "wire_strain_percent": 0, "partner_principal_strains_percent": [-0.4, -2.4], "wire_thickness_A": 15.5, "partner_thickness_A": 9.3, "wire_atoms_in_a_full_layer": 12, "wire_atoms_added_at_the_interface": 0, "wires_outer_layers": [{"atoms": 12, "spacing_from_the_partners_first_layer_A": 2.26}], "pairs_across_the_interface": {"Rh-Ta": {"shortest_A": 2.46, "within_3.74_A": {"pairs_per_nm2": 56.0, "mean_A": 2.99}}}, "work_of_separation_J_m2": 5.4, "work_of_parting_one_layer_within_the_wire_J_m2": 3.47, "found_by": "learned potentials' searches over translations and the number of the wire's atoms, with the lowest forms relaxed in r²SCAN. The orientation and termination were chosen, and the interface was kept sharp."}, "in_the_perfect_crystal": [{"form": "interstitial", "r²SCAN": {"nearest_site_of_the_clean_cell_A": 1.64, "guest_to_neighbours_A": {"Rh": [1.91, 1.91, 1.91, 1.91]}, "guest_Voronoi_volume_A3": 10.2, "largest_move_of_the_host_A": 0.26, "guest_Bader_charge_e": -0.87}}, {"form": "in place of Rh", "r²SCAN": {"site_without_the_guest": {"neighbours": "12 Rh at a mean 2.69 Å", "Voronoi_volume_A3": 13.7}, "guest_off_that_site_A": 1.05, "guest_to_neighbours_A": {"Rh": [1.97, 1.97, 1.97]}, "guest_Voronoi_volume_A3": 12.9, "largest_move_of_the_host_A": 0.07, "guest_Bader_charge_e": -0.8, "above_the_lowest_eV": 0.29}}], "at_the_interface": [{"form": "interstitial, 1.5 Å from the plane, towards the Ta", "such_places_per_nm2": 2.67, "r²SCAN": {"nearest_site_of_the_clean_cell_A": 1.69, "guest_to_neighbours_A": {"Ta": [2.02, 2.03, 2.05, 2.2, 2.21]}, "guest_Voronoi_volume_A3": 10.9, "largest_move_of_the_host_A": 0.35, "guest_Bader_charge_e": -1.39, "segregation_energy_eV": -4.64}}, {"form": "interstitial, 1.5 Å from the plane, towards the Ta", "such_places_per_nm2": 2.67, "r²SCAN": {"nearest_site_of_the_clean_cell_A": 1.63, "guest_to_neighbours_A": {"Ta": [2.01, 2.02, 2.05, 2.19, 2.21]}, "guest_Voronoi_volume_A3": 10.7, "largest_move_of_the_host_A": 0.38, "guest_Bader_charge_e": -1.39, "segregation_energy_eV": -4.47}}, {"form": "interstitial, 1.5 Å from the plane, towards the Ta", "such_places_per_nm2": 2.67, "r²SCAN": {"nearest_site_of_the_clean_cell_A": 1.61, "guest_to_neighbours_A": {"Ta": [2.01, 2.01, 2.05, 2.2, 2.22]}, "guest_Voronoi_volume_A3": 10.8, "largest_move_of_the_host_A": 0.4, "guest_Bader_charge_e": -1.39, "segregation_energy_eV": -4.42}}, {"form": "interstitial, 1.5 Å from the plane, towards the Ta", "such_places_per_nm2": 2.67, "r²SCAN": {"nearest_site_of_the_clean_cell_A": 1.45, "guest_to_neighbours_A": {"Ta": [1.99, 2.0, 2.05, 2.19, 2.27]}, "guest_Voronoi_volume_A3": 10.8, "largest_move_of_the_host_A": 0.55, "guest_Bader_charge_e": -1.38, "segregation_energy_eV": -4.14}}], "lowest_form": {"segregation_energy_eV": {"r²SCAN": -4.64, "PBEsol": -4.72, "RPBE": -4.36}, "agreement": "The methods agree on the sign. In r²SCAN, PBEsol and RPBE the interface binds the guest. They span 0.36 eV, or 8% of the largest.", "second_code": "On the same structures and the relaxations' k-points, VASP's r²SCAN differs from our DFT code's by -0.011 eV, or 0.2% of the value."}, "cohesion": {"method": "The cell is parted between its two materials by 13 Å of vacuum, with a dipole correction, and relaxed. The change in the work of separation is the guest's energy on the faces less that in its lowest form at the interface (Rice and Wang's measure), so a positive one strengthens it and a negative one embrittles it. This is ideal brittle parting, with no plasticity, and it matters only as far as the guest gathers there. r²SCAN relaxed 3 of the potential's forms on the faces. The two materials stay joined at the cell's second interface.", "lab_check": "This sort missed its lab check, of the sign of a guest's effect on adhesion. With the guest in the lowest form that counted on either face, r²SCAN (in some cases r²SCAN+rVV10) had the right sign in 12 of 13 cases where it lowers a measured adhesion, and in 6 of 11 where it raises one (3 of 11 before we found values on oxides' faces unsound, and stopped counting them). With the guest kept on the wire's face those were 9 of 13 and 9 of 11. Most of the measurements are loose, and a bare face can be far more reactive than a real one.", "doubts": ["Some of these results are doubtful; see the notes after them."], "with_the_guest_on_the_face_of_the_wire": {"form": "added, 1.3 Å beyond the outermost plane of the face of Rh", "r²SCAN": {"guest_to_neighbours_A": {"Rh": [1.98, 1.98, 1.98]}, "largest_move_of_the_host_A": 0.11, "guest_Bader_charge_e": -0.79, "change_in_work_function_eV": 0.18, "segregation_energy_eV": -3.22}, "change_in_work_of_separation_eV_per_guest": {"r²SCAN": 1.43, "PBEsol": 1.16, "RPBE": 1.12}, "at_this_coverage": {"r²SCAN": {"J_m2": 0.31, "percent_of_the_clean_work": 5.7}}, "agreement": "The methods agree on the sign. In r²SCAN, PBEsol and RPBE it raises the work of this parting, which isn't the easiest. They span 0.31 eV, or 22% of the largest."}, "with_the_guest_on_the_face_of_the_other_material": {"form": "added, 1.1 Å beyond the outermost plane of the face of Ta", "r²SCAN": {"guest_to_neighbours_A": {"Ta": [2.03, 2.05, 2.06]}, "largest_move_of_the_host_A": 0.23, "guest_Bader_charge_e": -1.27, "change_in_work_function_eV": -0.16, "segregation_energy_eV": -6.21}, "change_in_work_of_separation_eV_per_guest": {"r²SCAN": -1.57, "PBEsol": -1.49, "RPBE": -1.67}, "at_this_coverage": {"r²SCAN": {"J_m2": -0.34, "percent_of_the_clean_work": -6.2}}, "agreement": "The methods agree on the sign. In r²SCAN, PBEsol and RPBE it lowers the work of separation of the interface. They span 0.18 eV, or 11% of the largest."}, "notes_on_the_results": {"doubts": ["In r²SCAN, on the faces, the cell without the guest is magnetic, which may be an artefact.", "The clean Rh parts more easily within itself, so this isn't where the joint would break, and its own atoms may also gain by staying on the other face."]}}, "structure": {"about": "The lowest form at the interface, relaxed in r²SCAN, in Å, from the guest outwards. The interface is normal to z.", "cell": [[-4.031, 6.982, 0.0], [-6.718, -6.982, 0.0], [-1.686, 0.512, 24.852]], "atoms": "O 0.00 0.00 0.00; Ta -1.78 0.82 -0.48; Ta 1.78 -0.86 -0.46; Ta 0.00 -0.02 2.05; Ta 0.99 1.94 -0.34; Ta -0.95 -1.96 -0.37; Rh -1.24 0.05 -2.80; Rh 1.42 0.14 -2.75; Rh 0.15 -2.27 -2.59; Ta 2.46 1.37 2.05; Ta -0.53 2.77 2.06; Ta -2.46 -1.41 2.04; Ta 0.54 -2.80 2.04; Rh 0.00 2.44 -2.54; Ta -2.97 1.39 2.04; Ta 2.98 -1.43 2.03; Ta -1.99 3.47 -0.35; Ta 3.94 0.78 -0.34; Ta -3.96 -0.78 -0.34; Rh -2.60 -2.19 -2.55; Rh 2.71 2.35 -2.56; Rh 2.78 -2.23 -2.62; Rh -2.65 2.39 -2.64; Ta 1.48 -0.73 4.40; Ta -1.49 0.69 4.41; Rh -3.93 0.18 -2.63; Ta -3.34 -3.48 -0.36; Ta 0.40 4.83 -0.36; Ta -0.39 -4.86 -0.33; Rh 4.12 0.00 -2.66; Ta 0.94 2.06 4.38; Ta -0.96 -2.10 4.36; Ta 1.87 4.16 2.02; Rh 0.06 0.89 -4.91; Ta -1.87 -4.18 2.04; Rh -1.25 -1.51 -4.90; Rh 1.42 -1.46 -4.89; Rh -1.37 -4.54 -2.58; Rh 1.51 4.71 -2.61; Rh -2.61 0.85 -4.92; Rh 2.79 0.85 -4.89; Ta -5.38 -0.01 2.04; Ta 3.90 0.66 4.40; Ta -3.91 -0.71 4.38; Ta -2.01 3.46 4.39; Rh 1.41 3.18 -4.84; Rh -1.29 3.19 -4.88; Rh 0.05 -3.80 -4.86; Rh -3.94 -1.44 -4.85; Ta -3.35 -3.52 4.38; Ta 0.39 4.86 4.36; Rh 4.13 -1.50 -4.88; Ta -0.41 -4.89 4.38; Rh -2.64 -3.77 -4.86; Ta 0.02 -0.09 6.75; Rh 0.09 -0.69 -7.07; Ta -2.50 -1.39 6.71; Ta 2.42 1.43 6.74; Ta -0.50 2.74 6.75; Ta 0.51 -2.83 6.75; Rh -1.26 1.64 -7.08; Rh 1.43 1.63 -7.06; Ta 2.88 -1.39 6.71; Ta -2.96 1.43 6.74; Rh -2.60 -0.70 -7.06; Rh 2.78 -0.70 -7.06; Rh -1.27 -3.03 -7.06; Rh 1.42 -3.02 -7.06; Rh -1.28 -6.11 -4.85; Rh 0.08 3.95 -7.05; Ta 1.85 4.15 6.75; Ta -1.85 -4.24 6.75; Rh 4.11 1.63 -7.05; Rh 2.76 3.96 -7.04; Ta -5.36 -0.09 6.75; Rh 0.08 -5.35 -7.06; Rh -0.29 0.65 9.07; Rh 1.14 -1.70 8.98; Rh -1.49 -1.77 8.94; Rh -1.26 0.08 -9.25; Rh 1.43 0.08 -9.24; Rh 2.43 0.50 9.03; Rh 1.10 2.87 8.97; Rh 0.08 -2.25 -9.24; Rh -2.95 0.50 9.03; Rh 1.43 6.29 -7.05; Rh 0.08 2.41 -9.25; Rh -1.67 2.94 8.97; Rh -2.61 -2.25 -9.24; Rh -0.24 -4.11 8.97; Rh 2.77 -2.25 -9.24; Rh 2.78 2.41 -9.25; Rh -3.95 0.08 -9.24; Rh -4.24 -1.70 8.98; Rh 4.12 0.08 -9.24; Rh -3.01 -4.04 8.97; Rh -0.15 5.21 8.94; Rh -1.26 -4.58 -9.26; Rh 1.42 -4.58 -9.25; Rh 1.43 4.73 -9.24; Rh -1.64 -6.33 9.07; Rh 1.06 -0.17 11.25; Rh -1.59 -0.21 11.24; Rh 0.08 0.85 -11.43; Rh -0.27 2.17 11.26; Rh -0.23 -2.54 11.24; Rh -1.26 -1.48 -11.43; Rh 1.43 -1.48 -11.43; Rh 2.43 2.12 11.23; Rh -2.61 0.85 -11.43; Rh 2.77 0.86 -11.43; Rh -2.95 2.12 11.24; Rh -2.93 -2.51 11.21; Rh 3.78 -0.21 11.24; Rh -1.25 3.18 -11.43; Rh 1.43 3.19 -11.43; Rh 0.09 -3.79 -11.44; Rh -4.31 -0.17 11.25; Rh 1.11 4.45 11.23; Rh -1.58 4.47 11.21; Rh 4.11 -1.48 -11.43; Rh -1.62 -4.82 11.25; Rh 4.12 3.18 -11.44; Rh 5.45 0.85 -11.43; Rh 2.77 5.50 -11.43"}, "run_times": ["relaxations with the learned potential PET-MAD, which propose the guest's sites, 3 runs (108 to 124 atoms): 64 to 629 s each on 16 vCPUs (AMD EPYC).", "r²SCAN relaxation in our DFT code, 12 runs (108 to 125 atoms): 141 to 1,271 s each on 8 vCPUs (AMD EPYC, Intel Xeon).", "r²SCAN single point, with a search for lower electronic states, in our DFT code, 2 runs (108 to 109 atoms): 40 to 45 s each on one H100.", "r²SCAN single point, with a search for lower electronic states, in our DFT code, 4 runs (108 to 125 atoms): 40 to 143 s each on one H200.", "PBEsol stresses of the perfect crystal, for its lattice, in our DFT code (1 atoms): 6 s on 16 vCPUs (AMD EPYC).", "PBEsol single point, with a search for lower electronic states, in our DFT code, 7 runs (108 to 125 atoms): 24 to 48 s each on one H200.", "RPBE stresses of the perfect crystal, for its lattice, in our DFT code (1 atoms): 5 s on 16 vCPUs (AMD EPYC).", "RPBE single point, with a search for lower electronic states, in our DFT code, 6 runs (109 to 125 atoms): 27 to 49 s each on one H200.", "RPBE single point, with a search for lower electronic states, in our DFT code (108 atoms): 22 s on one H100.", "r²SCAN single point, with a search for lower electronic states, in our DFT code, 5 runs (124 to 125 atoms): 1,341 to 1,820 s each on 16 vCPUs (AMD EPYC, Intel Xeon).", "r²SCAN relaxation in our DFT code, 5 runs (124 to 125 atoms): 17 to 20 s each on one H200."]}